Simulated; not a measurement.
{"formula": "Pb3TcO6", "space_group": "Cmc2_1", "property": "magnetic ordering temperature, exchange couplings and magnons", "method": {"name": "r²SCAN+rVV10 fit to collinear orders' energies, with a classical Monte Carlo", "program": "The DFT code and UppASD 6.0.2", "known_error": "On insulators in our tests, it came within a quarter of the measured ordering temperature for 8 of 17, and was mostly too high."}, "notes": ["These values belong to the calculated collinear order, which may well not be the real one, and another order would have others.", "The couplings are from the energies of collinear orders, with the relaxed crystal held. 15 runs were made, in cells of up to 40 atoms. The k-meshes have 30 to 75 points.", "The Curie–Weiss temperature is much rougher than an ordering temperature, and can have the wrong sign where couplings compete.", "A coupling's neighbours are the number of such pairs that an atom of its first site has, on average.", "With the same couplings, quantum spins S would have mean-field and Curie–Weiss temperatures (S + 1)/S times as large as these classical ones.", "The values leave out spin–orbit coupling.", "The remaining notes are on the crystal's structure and ground state.", "Without a U, the gap in r²SCAN+rVV10 of a compound with moments on an open d shell can be several times too narrow.", "r²SCAN+rVV10 can choose the wrong magnetic order, or give one to a crystal that really has none."], "caution": "Some of these results are doubtful; see the notes after them.", "values": {"neel_temperature_K": 6.1, "mean_field_temperature_K": 10, "curie_weiss_temperature_K": -8.3, "model_keeps_the_order": true, "magnon_bandwidth_meV": 9.5, "fastest_magnon_speed_km_per_s": 4.5, "mean_spins_with_what_they_induce_μB": {"Tc": 1.0}, "chief_couplings": [{"pair": "Tc–Tc", "distance_Å": 5.63, "neighbours": 4, "spins": "parallel", "J_meV": 0.3}, {"pair": "Tc–Tc", "distance_Å": 6.07, "neighbours": 2, "spins": "opposed", "J_meV": 0.12}, {"pair": "Tc–Tc", "distance_Å": 7.88, "neighbours": 4, "spins": "opposed", "J_meV": -0.66}, {"pair": "Tc–Tc", "distance_Å": 9.27, "neighbours": 2, "spins": "parallel", "J_meV": -0.48}]}, "structure": {"cell": {"a": 9.265, "b": 12.756, "c": 5.995}, "sites": [["Pb", "4a", 0, 0.0962, 0], ["Pb", "8b", 0.2022, 0.4124, 0.0217], ["Tc", "4a", 0, 0.2932, 0.544], ["O", "4a", 0, 0.2621, 0.2602], ["O", "4a", 0, 0.4326, 0.5569], ["O", "8b", 0.1503, 0.2349, 0.679], ["O", "8b", 0.1617, 0.0108, 0.2556]], "relaxed_in": "r²SCAN+rVV10", "starting_structure": "a calculated one from the Open Quantum Materials Database"}, "ground_state": {"method": "r²SCAN+rVV10", "program": "dft", "energy_above_hull_meV_per_atom": 58, "magnetic_order": "antiferromagnetic"}, "notes_on_the_results": {"notes": ["They are fitted to E = −Σ J e·e over pairs of unit vectors, so a positive J favours parallel spins. There are 6 couplings, out to 9.3 Å, which take in those of longer bonds. Of the couplings, 2 are too small to tell from none, and taken as none. The fit misses the energies by 0.13 meV per spin, where those energies span 3.7 meV per spin. So large a misfit could hide weak couplings that matter, so the results are rough.", "All of one atom's couplings add up to: Tc +2.61 meV. In such a sum each counts as positive where it favours this order. In the model, parallel spins lie 2.4 meV per spin above this order, with the structure held.", "This order isn't quite stable in the model, but cooling it in UppASD finds nothing that is lower by a thousandth of its energy.", "In one direction its order has next to no stiffness, since its layers or chains are hardly coupled or since couplings cancel, and a lone layer or chain of such spins never quite orders. So the Monte Carlo's figure is only an estimate: the temperature at which the order spreads across the finite sample that was simulated, or across one of its layers. Whether and where the real crystal orders would depend on its anisotropy and on quantum fluctuations, which are left out. Couplings that oppose this order cancel 31% of those that favour it. The Monte Carlo's figure is sensitive to errors in that share.", "The magnons are from linear spin-wave theory without anisotropy. The long waves' speed in the slowest direction couldn't be settled.", "The remaining notes are on the crystal's structure and ground state.", "The ground state's band edges weren't searched for again with spin–orbit coupling, so its gap with that may be too wide."]}, "run_times": {"this_property": ["r²SCAN+rVV10 single point, 15 runs (spin-polarised): from 14 s (40 atoms, 36 k-points) to 59 s (40 atoms, 32 k-points) on 16 vCPUs, summing to 9.1 min.", "UppASD, classical Heisenberg Monte Carlo temperature scan with the model's ground state and spin waves (4 spins and 24 couplings per cell, supercells of some thousands of spins): 43 s on 16 vCPUs (AMD EPYC).", "Together these used 2.6 vCPU-hours."]}}